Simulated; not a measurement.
{"formula": "ScRhPtSn", "space_group": "F-43m", "property": "Mössbauer parameters", "of": {"nucleus": "119Sn"}, "method": {"name": "r²SCAN", "program": "dft", "known_error": "In our tests its isomer shifts missed 27 measured ones by 0.12 mm/s on average, and its splittings were typically a quarter off, and too large for tin(II)."}, "notes": ["The parameters are for atoms at rest. Velocities are for the γ ray of 23.87 keV.", "The isomer shift is against CaSnO₃ or SnO₂, from the density at the nucleus by a straight line that is fitted to the measured shifts of 27 sites. How well it ranks similar crystals hasn't been tested.", "The values leave out spin–orbit coupling."], "structure": {"cell": {"a": 6.485}, "sites": [["Sc", "4a", 0, 0, 0], ["Rh", "4c", 0.25, 0.25, 0.25], ["Pt", "4d", 0.75, 0.75, 0.75], ["Sn", "4b", 0.5, 0.5, 0.5]], "relaxed_in": "r²SCAN", "starting_structure": "a calculated one from the Alexandria database"}, "values": {"sites": {"Sn": {"isomer_shift_mm_per_s": 1.29, "quadrupole_splitting_mm_per_s": 0}}}, "ground_state": {"method": "r²SCAN", "program": "dft", "energy_above_hull_meV_per_atom": 83, "magnetic_order": "none"}, "notes_on_the_results": {"notes": ["By Löwdin's projections, Sn's valence shell holds 1.34 s and 2.99 p electrons. These counts move charge from anions to cations, so they compare only between sites with like neighbours, and to about 0.03 electron. In a few test crystals an s electron was worth about +3.6 mm/s of shift, and a p electron −0.4."]}, "run_times": {"this_property": ["r²SCAN single point with electric field gradients, 2 runs (4 atoms): 36 s (18×18×18 k-mesh) and 39 s (24×24×24 k-mesh) on 4 vCPUs (Intel Xeon).", "r²SCAN single point (4 atoms, 15×15×15 k-mesh): 18 s on 4 vCPUs (Intel Xeon).", "Together these used 6.2 vCPU-minutes."]}}